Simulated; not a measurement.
{"formula": "U4RuPt", "space_group": "P1", "property": "orbital make-up of the electronic states", "method": {"name": "r²SCAN, with Löwdin's projections of the states", "program": "our DFT code", "known_error": "In our tests on 61 crystals, our DFT code and VASP agreed within 0.05 eV on a centre and 1 point on a share nine times in ten, but another choice of orbitals often changes a share by 10 to 60% of itself, and typically moves a centre by 0.1 eV, or by 0.3 for an early metal's d and 0.7 for a metal's p."}, "notes": ["Our DFT code projects the states on free atoms' orbitals, made orthogonal by Löwdin's method, and our own script averages over energy, so counts and shares are approximate.", "A shell's centre is the mean energy of the middle 80% of its filled states, over all its element's atoms, and its marks are the means around their 10% and 90% points. Its count includes its share of the bonds, so a formally empty shell has one too.", "Energies are from the Fermi level, and states are counted down to −12 eV, or −17 for U 6d. A shell may have gaps between its marks, so its centre is a mean and needn't be a level. Weight in a distant band can pull a mark far out, and the centre too.", "In reality the 5f states of U are much changed by spin–orbit coupling and by correlation, which are left out, so their figures are only a rough guide.", "Densities of states are of both spins, and are converged to about 5%, except beside narrow peaks and in dips. Those at the Fermi level are averaged over about 0.1 eV, so beside a steep edge they take in its tail.", "The rest of the states lies in shells that aren't named, such as most elements' outer s, or in no orbital, as between the atoms. Most metals' empty p shells aren't projected on, so their neighbours' counts and shares take in part of that weight.", "The d shell of U is wide enough to take in part of the neighbours' states, so its weight in the filled states and at the Fermi level can be too high.", "These states are calculated without spin–orbit coupling, which would split Pt 5d.", "The remaining notes are on the crystal's structure and ground state.", "A partly filled 5f shell has several states in r²SCAN, and a calculation can end in one that is up to 0.1 eV per atom above the lowest, with another gap and another ranking of the magnetic orders. In our tests, r²SCAN's volumes for metals with moments on uranium ran from 4% too small to 7% too large.", "DFT can miss strong correlation in the 5f bands of uranium, so the real states at the Fermi level may be quite different.", "r²SCAN can give a metal moments that are too large, or that the real one lacks, and can choose the wrong order."], "caution": "The crystal's structure or ground state is in some doubt; see the notes after the results.", "values": {"filled_shells": {"U 6d": {"electrons_per_atom": 2.7, "centre_eV": -2.54, "lower_mark_eV": -4.9, "upper_mark_eV": -0.6}, "U 5f": {"electrons_per_atom": 3.0, "centre_eV": -1.0, "lower_mark_eV": -2.9, "upper_mark_eV": -0.2}, "Ru 4d": {"electrons_per_atom": 7.0, "centre_eV": -2.62, "lower_mark_eV": -4.0, "upper_mark_eV": -1.3}, "Pt 5d": {"electrons_per_atom": 8.5, "centre_eV": -4.3, "lower_mark_eV": -4.9, "upper_mark_eV": -2.5}}, "states_at_the_fermi_level_per_eV_per_atom": 1.44, "mean_states_per_eV_per_atom_in_ranges_from_the_fermi_level": {"−1.5 to 0 eV": 1.55, "−0.3 to 0 eV": 1.53, "0 to 0.3 eV": 1.49, "0 to 1.5 eV": 2.46}, "shares_at_the_fermi_level_percent": {"U 5f": 73, "U 6d": 16, "Ru 4d": 4, "Pt 5d": 2, "the rest": 5}, "states_at_the_fermi_level_per_eV_per_atom_of_its_element": {"U 6d": 0.34, "U 5f": 1.58, "Ru 4d": 0.31, "Pt 5d": 0.19}}, "structure": {"cell": {"a": 4.514, "b": 5.309, "c": 5.378, "alpha": 80.76, "beta": 69.87, "gamma": 78.68}, "sites": [["U", "1a", 0, 0, 0], ["U", "1a", 0.0673, 0.592, 0.5639], ["U", "1a", 0.3193, 0.0169, 0.3219], ["U", "1a", 0.4135, 0.5853, 0.8565], ["Ru", "1a", 0.6501, 0.1045, 0.6682], ["Pt", "1a", 0.7504, 0.4812, 0.2293]], "relaxed_in": "r²SCAN", "starting_structure": "a calculated one from the Alexandria database"}, "ground_state": {"method": "r²SCAN", "program": "our DFT code", "energy_above_hull_meV_per_atom": 51, "magnetic_order": "antiferromagnetic", "kind_of_order_is_decided_in_this_method": false}, "notes_on_the_results": {"notes": ["Within 1.5 eV of the Fermi level the density of states, per eV and atom and averaged over about 0.1 eV, is highest (3.27) at +1.45 eV. Within 1.5 eV of the Fermi level it is lowest (1.01) at −1.45 eV.", "The remaining notes are on the crystal's structure and ground state.", "The ground state's moments on uranium are the spins alone, without the orbital moments that spin–orbit coupling brings. The real moments on uranium, and their order, may be quite different, and in many such metals they vanish.", "The magnetic order is undecided, since the lowest states are too close to rank with confidence."]}, "run_times": {"this_property": ["Our DFT code, r²SCAN single point with density of states (12 atoms, 252 k-points, 1,456-point k-mesh for the density of states, spin-polarised): 8.3 min on 16 vCPUs (Intel Xeon)."]}}